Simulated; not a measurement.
{"formula": "AcScNpO6", "space_group": "P-31c", "property": "relaxed structure and formation energy", "method": {"name": "r²SCAN", "program": "dft", "known_error": "On compounds of Pa to Cm in our tests, with or without rVV10, it missed over 50 measured formation enthalpies by 0.07 to 0.08 eV per atom and 147 volumes by 2.2% on average."}, "notes": ["A learned potential took the relaxation's first steps, and DFT finished it. No distortion of lower symmetry was looked for, except any that an order of spins or orbitals brings, so the crystal may be unstable against one.", "The values with spin–orbit coupling rest on a further run, with no atom moved and the spins started along c. All the others leave it out. With Pa to Cm we haven't tested the coupling's effect on the formation energy against measurement, and it can differ much between functionals and between programs.", "The hull is built from a list of measured and predicted phases of these elements, in the same method. Most of those were relaxed by a learned potential and then loosely by DFT, which in a few left the potential's cell as it was.", "In our tests the cohesive energies of 22 transition metals missed by 0.4 eV per atom on average, and a compound carries its elements' errors in proportion.", "In our tests the cohesive energies of Th to Cm missed by up to 1 eV per atom.", "Our list of phases has no other structure of this formula, so none was compared.", "A partly filled 5f shell has several states in r²SCAN, and a calculation can end in one that is up to 0.1 eV per atom above the lowest, with another gap and another ranking of the magnetic orders.", "The moments on neptunium are the spins alone, without the orbital moment, which opposes the spin and is usually as large or larger. The real moments on neptunium, and their order, may be quite different, or they may vanish.", "Actinium and neptunium have no stable isotopes, so this crystal is radioactive.", "With spin–orbit coupling a gap in r²SCAN is usually too narrow, so it needn't be nearer the real one than the gap without.", "r²SCAN can choose the wrong magnetic order, or give one to a crystal that really has none."], "caution": "Some of these results are doubtful; see the notes after them.", "values": {"formation_energy_eV_per_atom": -3.523, "energy_above_hull_meV_per_atom": 0, "cohesive_energy_eV_per_atom": 6.74, "band_gap_eV": 2.14, "gap_is_direct": false, "least_direct_gap_eV": 2.17, "density_g_per_cm3": 7.11, "volume_Å3_per_atom": 15.7, "magnetic_order": "ferromagnetic", "kind_of_order_is_decided_in_this_method": false, "net_moment_μB_per_formula_unit": 1.0, "formation_energy_with_spin_orbit_eV_per_atom": -3.555, "band_gap_with_spin_orbit_eV": 1.81, "dimensions_of_bonding": 3, "is_polar": false, "nearest_neighbours_Å": {"Np–O": 2.06, "Sc–O": 2.11, "Ac–O": 2.55}, "neighbours": {"Sc": "6 O at 2.11 Å [ScO₆ octahedron, angles 78 to 95°]", "Ac": "6 O at 2.55 Å [AcO₆ octahedron]", "Np": "6 O at 2.06 Å [NpO₆ octahedron, angles 81 to 94°]", "O": "1 Np at 2.06 Å, 1 Sc at 2.11 Å and 1 Ac at 2.55 Å"}, "shortest_distances_of_other_pairs_Å": {"Sc–Np": 3.21}, "lowest_mixture_of_other_formulas": [{"formula": "Ac2NpO6", "space_group": "Pnnm", "share_of_atoms": 0.5, "formation_energy_eV_per_atom": -3.458, "structure_is_from": "Alexandria"}, {"formula": "Sc2NpO6", "space_group": "P4_2/mnm", "share_of_atoms": 0.5, "formation_energy_eV_per_atom": -3.502, "structure_is_from": "Alexandria"}], "energy_above_that_mixture_meV_per_atom": -43}, "structure": {"cell": {"a": 5.567, "c": 10.528}, "sites": [["Sc", "2c", "1/3", "2/3", 0.25], ["Ac", "2b", 0, 0, 0], ["Np", "2d", "2/3", "1/3", 0.25], ["O", "12i", 0.0067, 0.3705, 0.6446]], "relaxed_in": "r²SCAN", "before_relaxation": {"source": "a calculated one from the Alexandria database", "space_group": "P-31c", "cell": {"a": 5.602, "c": 10.564}, "sites": [["Sc", "2c", "1/3", "2/3", 0.25], ["Ac", "2b", 0, 0, 0], ["Np", "2d", "2/3", "1/3", 0.25], ["O", "12i", 0.0073, 0.3695, 0.6443]]}}, "notes_on_the_results": {"notes": ["The lowest orders that were compared lie within 1 meV per magnetic atom of each other, so in this method the crystal would order only below about 10 K, if at all, unless other pairs of spins couple more strongly.", "Through its 6 O, Sc shares edges with 3 Np, and corners with 6 Ac. Through its 6 O, Ac shares corners with 6 Sc and 6 Np. Through its 6 O, Np shares edges with 3 Sc, and corners with 6 Ac.", "The formation energy is relative to hcp Sc (ferromagnetic in r²SCAN, unlike the real metal; the moments lower that metal by about 40 meV per Sc atom), fcc Ac, α-Np and O₂ molecules.", "The magnetic order is undecided, since the lowest states are too close to rank with confidence.", "The gap depends on the order: in r²SCAN and on the same k-points, another state, with opposed spins and no net moment, has a gap that is 0.05 eV wider.", "The band gap is indirect, from Γ to M. Both edges of the gap belong to the majority spin. The least direct gap within one spin lies at Γ. r²SCAN puts the filled 5f levels of neptunium too high and the empty ones too low, so the real gap may be much wider than r²SCAN's, as it was by 1.5 to 2 eV in our tests of three dioxides."]}, "run_times": {"relaxation_and_ground_state": ["The learned potential PET-OMat, first guess at the structure, which DFT may not use (18 atoms): 10 s on 4 vCPUs (AMD EPYC).", "r²SCAN single point, 5 runs (18 atoms): from 11 s (48 k-points, light settings) to 52 s (48 k-points, spin-polarised) on 4 vCPUs (Intel Xeon), summing to 2.9 min.", "r²SCAN single point, 12 runs (spin-polarised): from 16 s (18 atoms, 196 k-points) to 2.1 min (36 atoms, 24 k-points, light settings) on 16 vCPUs, summing to 11 min.", "r²SCAN relaxation (18 atoms, 48 k-points, spin-polarised, 5 steps): 53 s on 16 vCPUs (Intel Xeon).", "r²SCAN single point with band energies, 2 runs (18 atoms, 196 k-points, spin-polarised): 31 s (bands at 36 k-points) and 72 s (bands at 21 k-points) on 16 vCPUs (Intel Xeon).", "r²SCAN single point with band energies (18 atoms, 32 k-points, bands at 14 k-points, spin-polarised): 63 s on 4 vCPUs (Intel Xeon).", "r²SCAN+SOC single point with band energies, 2 runs (18 atoms, 32 k-points): 2.4 min (bands at 14 k-points) and 5.6 min (with a search for the band edges over many further k-points) on 16 vCPUs (Intel Xeon).", "Together these used 6.1 vCPU-hours."]}}